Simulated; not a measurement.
{"formula": "CaMg2Rh", "space_group": "Cmcm", "property": "optical response and colour of a metal", "method": {"name": "r²SCAN", "program": "dft", "known_error": "In our tests on 21 metals, its reflectance near 633 nm missed the measured one by 4 percentage points in the median, but by 19 to 28 in copper, TiN and AuAl₂, and in an earlier test by 38 in VN."}, "notes": ["The spectrum is that of independent particles, without local fields or spin–orbit coupling. The free electrons' damping isn't calculated, but taken as 0.1 eV. The transitions between bands are smeared by 0.1 eV, and their lifetimes, which would smooth peaks and dips, are left out.", "A reflectance is a flat surface's at normal incidence, and the colour is that of its mirror reflection in daylight. They and ε are means over polarisations. The film is free-standing and has that mean ε, and the sunlight is AM1.5G. The sphere is far smaller than the wavelength, and a value for a range is a mean over photon energy.", "The lowest plasmon is taken as the first energy at which ε₁ rises through zero with an ε₂ under 2, or under 5 if that zero is sharp. The strongest peak of energy loss can lie far higher. Over 8 eV ε₁ often grazes zero, so the plasmon can be many eV wide, and another zero could have counted. Its energy hasn't been tested against measurement."], "caution": "The crystal's structure or ground state is in some doubt; see the notes after the results.", "structure": {"cell": {"a": 4.253, "b": 10.461, "c": 7.987}, "sites": [["Ca", "4c", 0, 0.0562, 0.25], ["Mg", "8f", 0, 0.3387, 0.0613], ["Rh", "4c", 0, 0.7673, 0.25]], "relaxed_in": "r²SCAN", "starting_structure": "a calculated one from the Alexandria database"}, "values": {"unscreened_plasma_energy_of_free_electrons_eV": 4.3, "least_unscreened_plasma_energy_over_polarisations_eV": 3.91, "polarisation_of_plasmon_and_onset": "along c", "lowest_plasmon_eV": 8.75, "interband_onset_eV": null, "reflectance_percent": {"450 nm": 57, "550 nm": 61, "633 nm": 62, "650 nm": 63}, "permittivity_at_633_nm": {"ε1": -8.8, "ε2": 13}, "interband_ε2": {"0.5 eV": 111, "0.75 eV": 46, "1 eV": 26, "1.25 eV": 20, "1.5 eV": 19, "2 eV": 13, "3 eV": 8.0, "5 eV": 3.1}, "plasmonic_quality_−ε1/ε2_at_633_nm": 0.67, "colour_CIELAB": {"L*": 82, "a*": 0, "b*": 3, "C*": 3}, "sunlight_absorbed_by_an_opaque_piece_percent": 33, "daylight_through_a_10_nm_film_percent": 34, "width_of_hyperbolic_range_eV": 0.0, "absorption_of_a_small_sphere_in_water_um2_per_um3": {"400 to 700 nm": 23, "700 to 1350 nm": 5.8}, "mean_interband_ε2_from_800_to_2500_nm": 37}, "ground_state": {"method": "r²SCAN", "program": "dft", "energy_above_hull_meV_per_atom": 15, "magnetic_order": "none"}, "notes_on_the_results": {"notes": ["The free electrons' plasma energy is 4.30 eV (4.1 along a, 3.9 along b and 4.8 along c). The plasmon is given for light polarised along c, where the crystal conducts best. With the transitions between bands, the lowest plasmon lies at 8.75 eV, where that polarisation's ε₁ rises through zero and ε₂, with the free electrons' part, is 1.3.", "Up to 8 eV, the mean ε₂ of the transitions between bands has local peaks of 116 at 0.4 eV and 2.4 at 6.8 eV. For light polarised along c, the ε₂ of the transitions between bands is already over 1 at 0.3 eV, the lowest energy that is looked at, so no onset is given. A clear window, in which it stays under 1 just above the plasmon, is looked for only where the plasmon lies under 5 eV.", "At 633 nm, by axis, ε is −14 + 16i along a, −2.6 + 11i along b and −10 + 11i along c. Depending on the polarisation, it reflects 70% along a, 50% along b and 67% along c, a contrast of 21 points by the unrounded values.", "Between 0.5 and 5 eV, a small sphere of it in water absorbs with its most prominent peak at 4.15 eV, where its cross-section for each volume is 143 μm² per μm³ and ε is −2.7 + 2.1i for the polarisation that absorbs most. The sphere's plasmon needs ε₁ near −3.5 and a small ε₂.", "The remaining notes are on the crystal's structure and ground state.", "The crystal lies 15 meV per atom above another structure of this formula, one built by analogy with a form of CaRhGa₂, in space group Pnma."]}, "run_times": {"this_property": ["r²SCAN single point with independent-particle optics (8 atoms, 400 k-points, 200-point k-mesh for the optics, 120 bands, k·p interpolation between the k-points): 73 s on 4 vCPUs (Intel Xeon)."]}}